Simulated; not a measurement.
{"series": "Scattering at Cu2Al3(11-20), under a thin layer or a sheet", "what_changes": "the layer", "about": "These values are gathered from the members' own records, and the series may have further members that aren't given here. A pair of members is compared in the methods that have both. The methods disagree on it if two put it in opposite orders, each by more than any stated margin, and it's otherwise too close to tell if one is within that margin. Signs are counted likewise. A percentage is null where the mean size is within the margin. Agreement between methods doesn't show that they're right.", "quantities": [{"quantity": "drift_lost", "methods_and_checks": ["Plane-wave PAW DFT in the DFT code gave the probabilities with which the face reflects each Bloch state at the Fermi level of a half-infinite crystal into each other one. Boltzmann's equation then gave what that costs a current along the face, with the crystal's own band velocities and one mean free path for all states. Nothing is fitted. Structures were relaxed in r²SCAN (with rVV10 under a sheet), in cells about 1 nm wide, but for steps and ordered layers. A learned potential first relaxed any defects and roughness, and annealed or melted any cover that was laid at random, which may have ordered. All methods share those structures. Faces and their endings were chosen by their geometry, and not by their energies. drift_lost is 0 for a face that keeps every electron's velocity along it, and 1 for a diffuse one, and it passes 1 where electrons are turned back. One minus it is the specularity that gives a thick film the same resistivity under Fuchs' boundary condition on this crystal's own Fermi surface. That isn't the one that the free-electron formula would fit, nor the share that keeps its wavevector. The added resistivity times the thickness is for one such face on a film that is much thicker than the mean free path, and doesn't depend on that path. Both are means over the current's directions in the face, unless one is named. A point defect's cross-section is the rise in drift_lost over the flat bare face's, times the area for each defect. The atoms are frozen. Left out are roughness on scales beyond the cell, any conduction by surface states or by a covering layer itself, collisions while an electron lingers at the face, and a thin film's own quantised bands. This method missed its lab check. The main method differed from 14 measured rises in resistivity of thin single-crystal films, of 6 elemental metals, by a factor of 1.8 on average (all too low), with a guessed roughness or cover and the other face diffuse. In the one magnet it was over fourfold too low. It differed from 12 measured effects of covering or roughening a face by a factor of 2.0 on average, and on differences between one metal's covers did hardly better than predicting none. Nearly all of those measurements are from one laboratory. No compound has a firm check. Earlier calculations of scattering at faces missed too. For adsorbates in eight small cells, a cutoff of 570 eV, a thicker slab and a denser self-consistent mesh each moved drift_lost by at most 1.5%, four times the summed k-points by at most 3% (but one bare face's by 7%), and a deeper and finer relaxation by at most 6%. Cells 1.5 times as wide moved it by at most 3% for four rough faces and by +13% for an oxidised one, and raised four lone adsorbates' cross-sections by 0 to 23%. A smearing of 0.2 eV can itself change a face's reflections. Quantum wave packets, in tight-binding models fitted to DFT, were run on wide unrelaxed films 4 to 10 nm thick, with a lifetime of 15 fs. Their rise over the bulk's resistivity was the following multiple of this model's for the same finite film: 1.07 to 1.4 for rough Cu(111) and Cu(100), 1.4 to 1.6 for rough Rh(111), 1.6 to 2.4 for rough Mo(100), 0.8 to 0.9 for flat Cu(111), 1.2 to 1.3 for flat Rh(111), and 1.6 to 1.9 for flat Mo(100). On flat Cu(100) they gave a rise of 2 to 4%, where this model gives under 0.5%."], "members": [{"member": "flat and bare", "r²SCAN": 0.306, "PBEsol": 0.276, "LAK": 0.323}, {"member": "a thin quenched layer of Al2O3"}, {"member": "a thin quenched layer of SiO2", "note": "Its own record has a doubt.", "r²SCAN": 0.836, "PBEsol": 0.815, "LAK": 0.829}, {"member": "a thin quenched layer of TiN", "note": "So thin a layer of TiN can crystallise as it cools, and its scattering then hangs on how its count of atoms fits the cell. Here one sample formed planes, of 2+29+31 atoms. Sample 1 of the layer is at least partly crystalline: in its most ordered slice of 16 heavy atoms, the strongest Bragg peak off the normal is 0.88 of the way from that of random places to a lattice's. Sample 2 of the layer is at least partly crystalline: in its most ordered slice of 16 heavy atoms, the strongest Bragg peak off the normal is 0.98 of the way from that of random places to a lattice's. Its own record has a further doubt.", "r²SCAN": 0.835, "PBEsol": 0.81, "LAK": 0.829}]}]}